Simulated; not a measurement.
{"formula": "Na3Al2(PO4)2F3", "space_group": "Cmc2_1", "property": "band gap", "method": {"name": "HSE06, without phonons or spin–orbit coupling, but for the values that name the coupling", "program": "dft"}, "notes": ["Coordinates of k are in the reciprocal axes of the conventional cell."], "structure": {"cell": {"a": 10.373, "b": 8.785, "c": 8.77}, "sites": [["Na", "4a", 0, 0.025, 0], ["Na", "4a", 0, 0.2734, 0.2321], ["Na", "4a", 0, 0.3745, 0.8582], ["Al", "8b", 0.1788, 0.2542, 0.5163], ["P", "8b", 0.2466, -0.0022, 0.7615], ["O", "8b", 0.1604, 0.0953, 0.6595], ["O", "8b", 0.158, 0.1034, 0.3589], ["O", "8b", 0.1611, 0.3987, 0.6684], ["O", "8b", 0.1654, 0.4049, 0.3634], ["F", "4a", 0, 0.2522, 0.5087], ["F", "8b", 0.1451, 0.2451, 0.0177]], "relaxed_in": "r²SCAN", "starting_structure": "a calculated one from the Materials Project"}, "values": {"band_gap_eV": 6.75, "gap_type": "indirect, but nearly direct", "valence_top_at": "zone-boundary point k = (1, 0, 0)", "conduction_bottom_at": "Γ", "least_direct_gap_eV": 6.76, "least_direct_gap_at": "Γ", "band_gap_with_spin_orbit_eV": 6.75}, "ground_state": {"method": "r²SCAN", "program": "dft", "energy_above_hull_meV_per_atom": 6, "band_gap_eV": 5.61, "magnetic_order": "none"}, "notes_on_the_results": {"notes": ["Spin–orbit coupling doesn't change the gap in r²SCAN on this structure, and so is taken not to change HSE06's."], "on_the_method": {"known_error": "In our tests on 19 crystals other than halides to which it gave over 6 eV, HSE06 missed the measured gap, mostly an edge of absorption, by 0.65 eV on average, and was usually too narrow."}}, "run_times": {"this_property": ["HSE06 single point with band energies (36 atoms, 3×3×3 k-mesh, bands at 6 k-points): 23 s on 16 vCPUs (AMD EPYC).", "r²SCAN+SOC single point with band energies (36 atoms, 32 k-points, with a search for the band edges over many further k-points): 2.4 min on 16 vCPUs (Intel Xeon).", "Together these used 44 vCPU-minutes.", "Of these, the runs added for a study of the band edges with spin–orbit coupling (methods run: r²SCAN+SOC) used 38 vCPU-minutes.", "A calculation may also rest on runs that weren't added for it."]}}